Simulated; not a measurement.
{"series": "CdI₂-type PbCl₂ on one layer, parallel, on a common lattice", "what_changes": "the lower layer", "about": "These values are gathered from the members' own records, and the series may have further members that aren't given here. A pair of members is compared in the methods that have both. The methods disagree on it if two put it in opposite orders, each by more than any stated margin, and it's otherwise too close to tell if one is within that margin. Signs are counted likewise. A percentage is null where the mean size is within the margin. Agreement between methods doesn't show that they're right.", "quantities": [{"quantity": "the barrier to sliding out of the lower hollow, in meV per cell"}, {"quantity": "the binding energy, in meV/Å²"}, {"quantity": "the spacing in the lower hollow, in Å", "methods_and_checks": ["Plane-wave PAW DFT in VASP, for free-standing layers with static nuclei, each in its method's own structure. Any values in HSE06 or the RPA are instead single points on the r²SCAN+rVV10 structures. Each layer's type of structure is assumed, and it may never have been made in that form. r²SCAN+rVV10's steps are 10% off measured ones in bilayers and 20% in thicker stacks, for BN and dichalcogenides. It puts MoS₂'s above those of WS₂, MoSe₂ and WSe₂, where the one study of all four puts it lowest. Barriers, binding energies and gaps weren't checked against measurements, and the one wall's width that was is 51% too large. "], "members": [{"member": "CdI₂-type PbCl₂", "r²SCAN+rVV10": 2.618, "LDA": 2.458}, {"member": "InSe", "r²SCAN+rVV10": 2.965, "LDA": 2.733}], "agreement": {"margin": 0.005, "all methods": {"on_each_member's_sign": {"agree": 2, "disagree": 0}, "on_each_pair's_order": {"agree": 1, "disagree": 0}}, "LDA against r²SCAN+rVV10": {"on_each_member's_sign": {"agree": 2, "disagree": 0}, "on_each_pair's_order": {"agree": 1, "disagree": 0}, "mean_difference": -0.196, "mean_absolute_difference_as_percent_of_the_mean_size": 7.0, "mean_absolute_difference_in_changes_between_members_as_percent_of_their_mean_size": 20.7}}}, {"quantity": "the gap in the hollow that is lower in r²SCAN+rVV10, in eV", "methods_and_checks": ["Plane-wave PAW DFT in VASP, for free-standing layers with static nuclei, each in its method's own structure. Any values in HSE06 or the RPA are instead single points on the r²SCAN+rVV10 structures. Each layer's type of structure is assumed, and it may never have been made in that form. r²SCAN+rVV10's steps are 10% off measured ones in bilayers and 20% in thicker stacks, for BN and dichalcogenides. It puts MoS₂'s above those of WS₂, MoSe₂ and WSe₂, where the one study of all four puts it lowest. Barriers, binding energies and gaps weren't checked against measurements, and the one wall's width that was is 51% too large. "], "members": [{"member": "CdI₂-type PbCl₂", "r²SCAN+rVV10": 3.457, "LDA": 2.78, "HSE06": 4.032}, {"member": "InSe", "r²SCAN+rVV10": 1.712, "LDA": 1.338, "HSE06": 2.073}], "agreement": {"margin": 0.02, "all methods": {"on_each_member's_sign": {"agree": 2, "disagree": 0}, "on_each_pair's_order": {"agree": 1, "disagree": 0}}, "LDA against r²SCAN+rVV10": {"on_each_member's_sign": {"agree": 2, "disagree": 0}, "on_each_pair's_order": {"agree": 1, "disagree": 0}, "mean_difference": -0.525, "mean_absolute_difference_as_percent_of_the_mean_size": 20.3, "mean_absolute_difference_in_changes_between_members_as_percent_of_their_mean_size": 17.4}, "HSE06 against r²SCAN+rVV10": {"on_each_member's_sign": {"agree": 2, "disagree": 0}, "on_each_pair's_order": {"agree": 1, "disagree": 0}, "mean_difference": 0.468, "mean_absolute_difference_as_percent_of_the_mean_size": 18.1, "mean_absolute_difference_in_changes_between_members_as_percent_of_their_mean_size": 12.3}}}]}